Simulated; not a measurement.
{"formula": "Zr3Sn", "space_group": "Pm-3n", "property": "pair of antisites", "of": {"defect": "Sn and Zr on each other's sites", "charge": 0}, "method": {"name": "r²SCAN supercell, relaxed in a fixed cell", "program": "dft", "known_error": "It wasn't checked against measurement; in our tests larger cells changed it by up to 0.52 eV, and may change it by more where the two atoms aren't neighbours or leave their sites."}, "notes": ["Two nearby atoms of unlike elements, from among Sn and Zr, were exchanged in a ferromagnetic supercell of 48 atoms that repeats every 9.8 Å, and all atoms were relaxed in the fixed cell.", "The values leave out spin–orbit coupling."], "caution": "Some of these results are doubtful; see the notes after them.", "structure": {"cell": {"a": 5.637}, "sites": [["Zr", "6c", 0.25, 0, 0.5], ["Sn", "2a", 0, 0, 0]], "relaxed_in": "r²SCAN", "starting_structure": "a calculated one from the Materials Project"}, "values": {"energy_to_exchange_two_nearby_atoms_eV": 1.08}, "ground_state": {"method": "r²SCAN", "program": "dft", "energy_above_hull_meV_per_atom": 24, "magnetic_order": "ferromagnetic"}, "notes_on_the_results": {"notes": ["The pair is Sn–Zr (3.15 Å), whose exchange takes 1.08 eV.", "The mean distance to the atoms that were nearest to each site goes from 3.15 to 3.12 Å with Zr on Sn's site (11 Zr and 1 Sn, which end at 3.02 to 3.23 Å) and from 3.04 to 3.13 Å with Sn on Zr's site (3 Zr and 3 Sn, which end at 2.88 to 3.40 Å). Those atoms are each site's nearest before the swap, and needn't be so afterwards.", "It changes the crystal's net moment by −6.45 μB.", "One Zr lies 7.6 Å away, about as far as the supercell reaches, yet its bond to one Zr, which is 5.1 Å from the defect, goes from 2.82 to 2.72 Å. So the distortion may be that of the defect and its copies together, and a lone one's may differ. A learned potential (PET-OMat) gave DFT its first guess, and found no other low minimum by pushing the atoms around this pair, leaving aside any in which it goes back.", "The remaining notes are on the crystal's structure and ground state.", "DFT often gives a metal weak moments that the real one lacks, so this one's may not be real."]}, "run_times": {"this_property": ["The learned potential PET-OMat, relaxations of a supercell with an antisite pair (48 atoms, 1 defect position): 21 s on 16 vCPUs (AMD EPYC).", "r²SCAN relaxation in a fixed cell, 2 runs (48 atoms, 18 k-points, spin-polarised): 2.6 min (4 steps) and 4.2 min (6 steps) on 16 vCPUs (AMD EPYC).", "r²SCAN single point, 4 runs (48 atoms, spin-polarised): from 3.9 min (18 k-points) to 9.4 min (144 k-points) on 16 vCPUs (AMD EPYC), summing to 23 min.", "r²SCAN single point, 2 runs (8 atoms, spin-polarised): 9 s (108 k-points) and 2.2 min (864 k-points) on 4 vCPUs (AMD EPYC).", "Together these used 8.2 vCPU-hours.", "Its runs, timed or not, include those on the perfect crystal."]}}